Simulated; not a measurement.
{"film": "TiN", "face": "TiN(100)", "precursor": "Ti(C6H6)2", "co_reactants": ["(CH3)3CNH2"], "abbreviations": {"C6H6": "benzene, C6H6"}, "about": "A calculated cycle of thermal atomic layer deposition (ALD), in growth on one face of the film itself, so it says nothing of nucleation on another material. Its values are calculated, and use a measurement only where they say so. The precursor and the process may never have been tried, and volatility wasn't calculated. * marks an adsorbed species, (g) a gas and (s) a solid. Formulas show which atoms are joined, and no multiple bonds.", "caveat": "In rev-vdW-DF2's tests of this slab with Cl, CO and an adatom, a finer k-mesh than the energies' moved an energy of adsorption by up to 0.03 eV (1.4%), a wider cell (where the site was the same) by 0.010 eV (0.5%), and more held layers by 0.12 eV (6.2%), where the percentages are of those energies' mean size. Its low work function can bring the program's warning of density in the vacuum, but 7.5 Å more vacuum moved the energies of NH₃, NH₂ and Br by under 0.001 eV (0.1% of their binding). Vibrations are taken on a rigid slab, so by the reduced mass the stretch of a bond to one of its N, other than H's, can be a quarter or more too low.", "series": ["Thermal ALD on TiN(100) with (CH3)3CNH2, in which the metal's precursor changes", "Thermal ALD on TiN(100) from Ti(C6H6)2, in which the co-reactant changes", "Thermal ALD from Ti(C6H6)2 and (CH3)3CNH2, in which the film or its face changes"], "conditions": "Ti(C6H6)2 at 10 Pa for 2 s, then (CH3)3CNH2 at 100 Pa for 10 s, each followed by 5 s in vacuum.", "method": {"slab": "The slab was cut from the crystal at rev-vdW-DF2's lattice (a = 4.230 Å), and is 6.4 Å thick, with its lowest 50% of atoms held and N and Ti outermost. In rev-vdW-DF2 it had the lowest surface energy of 6 endings with the film's own formula, of 6 low-index faces that aren't polar, each in its smallest cell.", "dft": "Plane-wave PAW DFT in our DFT code. Each adsorbed fragment and each step was calculated alone on a slab about 11 to 14 Å wide. Learned potentials proposed poses and paths, and rev-vdW-DF2 gave the structures and the adsorbates' harmonic vibrations. r²SCAN+rVV10, optB88-vdW and RPBE are single points on those. optB88-vdW is close kin to rev-vdW-DF2, so their agreement shows little. RPBE has no dispersion, and can leave a molecule unbound on those structures, which acts as a false barrier to its landing, so its kinetics means little for bulky precursors.", "network": "The steps were listed by rule: the loss of each ligand, the scissions of small fragments, chosen transfers of H and of ligands, and the ways to volatile products. A step outside that list may be faster. A metal complex or silane that any of our cycles doses is taken only in the pose in which it lands, even where a step makes it on the face. Some have a form that is lower by 0.2 to about 2 eV, so such a step can be far too slow. A larger ligand breaks down only by the one or two routes that a rough search with the learned potential PET-MAD found easiest, and takes H in one order. That choice matters: for one Ru precursor, adding other cycles' carbon fragments cut the growth 7 to 600 times, and the precursor's own deposition thousands of times. On a nitride the metal can also take one NH3, or a fragment of it, which may have fewer H as ligands leave. It keeps that while its other ligands leave in one assumed order. The metal and its N then join a nitride as at a kink, bare or with one adsorbed O, or in the further run with one halogen, and nitrides can grow in every run. No N bridges two adsorbed metal atoms, and the slab's own N can be bonded to, but leaves only by way of the solid. An amine or a hydrazine gives the metal N only by breaking on the face. For crowding, species with only N, H and the metal count as a co-reactant's, whichever reactant brought their N.", "rates": "Harmonic transition-state theory, on the adsorbates' own modes less a saddle's lowest, with those under 50 cm⁻¹ raised to that, and ideal gases with their full entropy. There's no tunnelling, and equivalent paths count once. Diffusion and a molecule's landing in its adsorbed state are assumed to have no barrier. An atom joins or leaves a solid, with no barrier, as a bare adatom. On a flat face a lone one usually lies well above the solid, so the last ligand may leave more easily at a real step or island. A metal atom can also do so with one of the face's O, as at a kink, and in a further run with one halogen. Either can give etching, which may or may not be real. Where DFT's layers of a compound film's own elements, or of Al or Zn, gather into islands, atoms also pass straight between those and the solids, which can speed etching as well as growth, though a step's values are a lone adatom's. Other atoms first have to leave theirs.", "simulation": "Our own mean-field rate equations, with 15 sites a nm² and nothing fitted to measurements, ran from the clean face for up to 100 cycles. Residues can go on building up for thousands, so even a growth that isn't marked as still changing may later fall, or stop. By-products never return, one with a metal, Si or B but no C or H leaves no faster than its vapour pressure in that functional allows (where it isn't also a reactant, and the calculated solids and 100 Pa of O2 can make it up; RPBE's is often many powers of ten above the others', and can give false etching), and the face keeps its structure. In a cycle, residues stay on top and block the face, and a solid that their chemical potentials favour is only noted. The precursor was also run by itself, on the steps that all its cycles on this face share, and once more with its metal's carbides, nitrides, oxides and phosphides free to grow and one atomic layer of the film within reach. Any carbon of its own can also become graphite, with no barrier, in a third such run, and in no other. In those three its own O, and its N except on a nitride, are crowded as its other fragments are. No other solid has a surface of its own, so the model can miss the growth of an oxide that ends a real window. The cycles ended sooner only where they repeated exactly, or were very slow to integrate. Any others are marked as still changing if their deposit varied by over 5% plus 0.005 atoms a nm² in the last 30, unless they swing. A swing's mean can depend on the time steps. The metal and each calculated compound of the film's two elements can grow, with no barrier to nucleation or to mixing, though a bare metal atom reaches a compound only through its pure solid, and one atomic layer of the earlier film can react in each cycle, or in the whole of a reactant's run by itself. Many windows rest on that depth. Bare foreign adatoms that are under 1e-20 a site name no solid, unless the face also holds islands of them, or bare carbon chains.", "crowding": "A fragment's binding weakens as in DFT's layers of it, or of one with the same two or more atoms other than H, and steeply beyond the densest, which a small cell can make too sharp for a large ligand. Any other, and NH3, is raised by the layer's spreading pressure times its van der Waals footprint, and if it's volatile by at most its binding. Any attraction in DFT's layers is left out, unless single atoms gather into islands. A gas with a calculated vapour pressure counts as volatile above 1e-4 Pa, a sharp switch that can itself start or stop the growth. Only this cycle's own layers lend their curves, so another cycle on this face may crowd the same fragment differently. A molecule that may lie on top of the layer takes almost no room, so one that evaporates slowly can pile up past a layer. A metal complex's saddle is raised as its reactants are, and any other by the mean of its two sides. There are no hydrogen bonds between unlike species, so NH3 and H2O are hindered too much. In 5678 of our rev-vdW-DF2 calculations of a fragment or a saddle in a layer of another, made after this rule was chosen, the mean rise was 0.52 eV, and 0.80 eV by this rule, whose mean error was 0.50 eV (77% of the rises' mean size). 40% of those layers were of O, CO, Cl or F, and 75% on pure metals. A full layer can jam, since a step's products need their whole size in it, which can give a false lack of growth. Growth can be very sensitive to those sizes: making one residue 7% smaller cut one cycle's a hundredfold, and giving fragments that differ only in H their own sizes, in place of one, moved some onsets by over 200 K, in several functionals alike. The model also assumes that H crowds only H, that bare metal atoms crowd only each other, that a co-reactant's own O, N, halogen, Si, B, Al or Zn species crowd only each other (but for O beside a halide or oxide precursor), and that all the rest crowd each other. In DFT's layers those groups do crowd each other. The assumption stands in for a real layer's defects and for reactions on top of it, so the groups' amounts can add up to more than a real face holds. One further run has a single group. Where a layer was calculated in two cells, and its lone fragment binds more strongly in the wider one than in the narrower, that gain is left out, as is any smaller repulsion."}, "checks_against_measurements": ["This model missed our pass mark against published processes (70% of each outcome right, and temperatures within 50 K, better than guessing their median and 75% in order). So did an earlier version, whose cases guided its changes. It ran at its own doses, on flat faces, and is fitted to no case, but wasn't built blind to any. Growth counted, self-limited or not, at any temperature that the paper tried, unless one foreign solid stayed favoured. The figures are rev-vdW-DF2's. Its new cases are too few for a pass. Of 6 processes that grew the metal, it grew it in 3, but all of those are just old cases with one more dose. In 6 that grew an oxide or a nitride, it grew no metal, but nothing else either. For 7 precursors, its temperatures of decomposition were a mean 219 K from the published ones (42% of the absolute temperature; +162 K with its sign), or 120 K (23%; +40 K) if their carbon can become graphite, against 85 K for guessing their median. Many of the published ones are only upper bounds, and one is disputed. On the old cases, which are no test of the changes, it grew the metal in 19 of the 24 that did (RPBE in 4, and rev-vdW-DF2 in 2 if every adsorbate crowds every other), and wrongly in 3 of the 11 that didn't. It was off by 78 K (16%; +58 K) in 18 lowest reported temperatures of growth, against 47 K for guessing, and by 267 K (50%; +255 K) in 8 of decomposition, or 126 K (24%; +37 K) with graphite, against 86 K. Temperatures outside 50 to 650 °C count as those ends, and without graphite 9 of the 15 precursors didn't decompose below 650 °C. Most of the processes that grew the metal burn the ligands of Ru, Rh or Ir, and none confirms the model's growth from a chloride, or of a silicide or an aluminide.", "The model also missed our pass mark on published processes for Co, Cu, Ni, Pt, W and four nitrides, with no silicide or aluminide among them. They were listed beforehand, but the model was then changed after runs on closely related cycles, and a few weren't calculated. In rev-vdW-DF2 it grew the metal in 13 of 15 that did (7 if every adsorbate crowds every other, and 4 in RPBE), though two of those were only a Cu precursor's own decomposition. The count stayed at 13 until more of nitrogen's steps were added, which made it 14, but that came after these results had been seen, so the gain is no test. It grew the metal in just 2 of 12 more that had been set aside as poorer tests. It grew a conducting nitride in 2 of 10 that did, and only from 450 °C. Of 28 that gave an oxide, another nitride or nothing, it wrongly grew the conductor in 11 (4 with that crowding), and nothing in 14. With O₂ or O₃ as the only co-reactant, all 12 processes of Co, Cu, Ni and W really gave oxides, but it gave the metal in 7. It was off by a mean 122 K (23% of the absolute temperature; +89 K with its sign) in 11 lowest reported temperatures of growth, most of all on the nitrides, against 79 K for guessing their median. In 11 temperatures of decomposition, many only bounds and none on Cu or Ni, it was off by 264 K (51%; +264 K), or 135 K (26%; +84 K) with graphite, against 66 K. Those figures count as 650 °C the 2 that didn't grow below that, and the 7 that didn't decompose (1 with graphite).", "Against the tabulated enthalpies of 26 whole reactions of 12 precursors (halides, carbonyls and RuO₄), for each molecule of precursor, the mean absolute error was 1.57 eV (47% of the mean size) in rev-vdW-DF2, 1.59 (47%) in r²SCAN+rVV10, 1.94 (57%) in optB88-vdW and 1.76 (52%) in RPBE. Every one was too far uphill in every method, so the methods' spread doesn't show this error. VASP repeated three of them in all but RPBE, and was a further 0.05 to 0.36 eV uphill (2% to 13% of the error). In rev-vdW-DF2, 93 differences between them of over 0.3 eV (5.1 on average) were 15% off, and 95% had the right sign. So rev-vdW-DF2 missed our pass mark (0.5 eV and 15%). For 3 that burn two precursors' ligands, the mean absolute error was 5.53 eV (8.9% of the mean size) in rev-vdW-DF2, 4.46 (7.1%) in r²SCAN+rVV10, 5.67 (9.1%) in optB88-vdW and 4.88 (7.8%) in RPBE. So rev-vdW-DF2 missed our pass mark (the same).", "Against 15 barriers of small molecules on Ru, Rh, Ir and NiAl, derived from measurements (three are those of functionals that match molecular beams, one of them RPBE), the mean absolute error was 0.41 eV (46% of the mean size) in rev-vdW-DF2, 0.50 (55%) in r²SCAN+rVV10, 0.35 (39%) in optB88-vdW and 0.16 (18%) in RPBE. On average rev-vdW-DF2 put the 7 from the gas 0.56 eV (77%) too low, the 5 splittings on the surface 0.29 eV (31%) too low and the 3 recombinations 0.28 eV (22%) too high. In rev-vdW-DF2, 29 differences between them of over 0.2 eV (0.87 on average) were 58% off, and 86% had the right sign. So rev-vdW-DF2 missed our pass mark (0.2 eV and 25%, with differences under 50% off and 85% right in sign). RPBE met it. Trends between faces are barely tested. No measured case had a halogen, a precursor or a large ligand, or was on Mo or a silicide.", "Against 9 binding energies of H, O and small molecules on Ru, Rh and Ir, derived from measurements, the mean absolute error was 0.33 eV (29% of the mean size) in rev-vdW-DF2, 0.49 (43%) in r²SCAN+rVV10, 0.33 (29%) in optB88-vdW and 0.29 (25%) in RPBE. In rev-vdW-DF2, all of them were too strong. RPBE's error is mostly that of NH₃ and two alkanes, which it binds too weakly or not at all. In rev-vdW-DF2, 7 differences between them of over 0.2 eV (0.61 on average) were 25% off, and 100% had the right sign. So rev-vdW-DF2 missed our pass mark (0.2 eV and 25%, with differences under 50% off and 85% right in sign). Trends between faces are barely tested. No measured case had a halogen, a precursor or a large ligand, or was on Mo or a compound."], "this_network": {"fragments": 92, "steps": {"with a saddle": 140, "with no saddle on their lowest proposed path": 1, "with an estimated top": 3}, "layers": 13}, "how_steps_are_given": "All are for the bare face, and count from reactants that lie apart, so crowding changes them. A rate is the constant times each reactant's coverage, and a landing's is for one site at its dose's pressure. The lists of fastest steps rank only scissions, chosen transfers and desorption, and not additions or most other reverse steps, which may be faster.", "cycle": {"simulation": "rev-vdW-DF2's at 400 °C", "outcome": "self-limited growth", "its last cycle's balance for each Ti atom, to two figures, without traces but with side reactions, which an endless supply of gas can make huge": "Ti(C6H6)2(g) + 140 (CH3)3CNH2(g) → 0.097 Ti2N(s) + 0.8 TiN(s) + 2 C6H6(g) + 6.4 CH3C(CH2)CH3(g) + 130 CH3C(CH3)NH(g) + 16 H2(g) + 29 CH3(g) + 100 CH4(g) + 5.5 NH3(g)", "route": "One closed route along that cycle's net flows, for one unit of TiN. Others run beside it, so its net reaction needn't be the balance.", "net": {"reaction": "Ti(C6H6)2(g) + (CH3)3CNH2(g) → TiN(s) + 2 C6H6(g) + CH3C(CH2)CH3(g) + 3/2 H2(g)", "electronic energy, and free energy at 200, 300 and 400 °C with each gas at 1 bar, in eV": {"rev-vdW-DF2": [-2.17, -4.1, -4.42, -4.75], "r²SCAN+rVV10": [-2.08, -4.01, -4.34, -4.66], "optB88-vdW": [-2.38, -4.32, -4.64, -4.97], "RPBE": [-2.33, -4.26, -4.59, -4.91]}}, "doses": [{"dose": "Ti(C6H6)2", "sum": "Ti(C6H6)2(g) → Ti(cyclo[CCHCHCHCHCH])(C6H6)* + 1/2 H2(g)", "steps": [{"step": "Ti(C6H6)2(g) → Ti(C6H6)2*", "rev-vdW-DF2": [-0.93, 0.0, 3.8, 3.7, 3.7], "r²SCAN+rVV10": [-1.15, 0.0, 3.8, 3.7, 3.7], "optB88-vdW": [-1.09, 0.0, 3.8, 3.7, 3.7], "RPBE": [0.44, 0.44, -5.4, -4.4, -3.6]}, {"step": "Ti(C6H6)2* → Ti(cyclo[CCHCHCHCHCH])(C6H6)* + H*", "rev-vdW-DF2": [0.05, 1.03, 2.9, 4.6, 5.8], "r²SCAN+rVV10": [-0.14, 0.95, 3.7, 5.3, 6.4], "optB88-vdW": [-0.15, 0.99, 3.4, 5.0, 6.1], "RPBE": [0.66, 1.0, 3.2, 4.8, 6.0], "bonds_at_the_saddle": "C–H 1.52 Å", "log10_prefactor": 13.6}, {"step": "2 H* → H2*", "times": "1/2", "rev-vdW-DF2": [-0.61, 0.27, 9.3, 9.9, 10.3], "r²SCAN+rVV10": [-0.36, 0.49, 7.0, 8.0, 8.7], "optB88-vdW": [-0.51, 0.43, 7.6, 8.5, 9.1], "RPBE": [-0.54, 0.39, 8.1, 8.9, 9.4], "bonds_at_the_saddle": "H–H 1.19 Å", "log10_prefactor": 12.3}, {"step": "H2* → H2(g)", "times": "1/2", "rev-vdW-DF2": [0.12, 0.12, 13.0, 13.1, 13.1], "r²SCAN+rVV10": [0.17, 0.17, 12.6, 12.7, 12.8], "optB88-vdW": [0.13, 0.13, 13.0, 13.1, 13.1], "RPBE": [-0.07, 0.0, 13.0, 13.1, 13.1], "log10_prefactor": 14.1}]}, {"dose": "(CH3)3CNH2", "sum": "Ti(cyclo[CCHCHCHCHCH])(C6H6)* + (CH3)3CNH2(g) → TiN(s) + 2 C6H6(g) + CH3C(CH2)CH3(g) + H2(g)", "steps": [{"step": "Ti(cyclo[CCHCHCHCHCH])(C6H6)* → Ti(C6H6)* + cyclo[CCHCHCHCHCH]*", "rev-vdW-DF2": [1.29, 1.35, -1.4, 1.1, 2.9], "r²SCAN+rVV10": [1.3, 1.32, -1.1, 1.4, 3.1], "optB88-vdW": [1.27, 1.31, -1.0, 1.5, 3.2], "RPBE": [0.44, 0.74, 5.1, 6.5, 7.5], "bonds_at_the_saddle": "Ti–C 4.32 Å", "log10_prefactor": 13.0}, {"step": "(CH3)3CNH2(g) → (CH3)3CNH2*", "rev-vdW-DF2": [-1.07, 0.0, 5.0, 4.9, 4.9], "r²SCAN+rVV10": [-1.21, 0.0, 5.0, 4.9, 4.9], "optB88-vdW": [-1.19, 0.0, 5.0, 4.9, 4.9], "RPBE": [-0.1, 0.0, 1.0, 1.1, 1.2]}, {"step": "(CH3)3CNH2* → CH3C(CH2)(CH3)NH2* + H*", "rev-vdW-DF2": [0.9, 1.36, -1.2, 1.1, 2.7], "r²SCAN+rVV10": [0.66, 1.35, -1.1, 1.2, 2.8], "optB88-vdW": [0.79, 1.42, -1.9, 0.5, 2.2], "RPBE": [1.0, 1.6, -3.7, -1.0, 0.9], "bonds_at_the_saddle": "C–H 1.58 Å", "log10_prefactor": 13.0}, {"step": "CH3C(CH2)(CH3)NH2* → CH3C(CH2)CH3* + NH2*", "rev-vdW-DF2": [0.14, 0.86, 5.6, 7.1, 8.2], "r²SCAN+rVV10": [0.15, 0.94, 4.8, 6.5, 7.7], "optB88-vdW": [0.06, 0.81, 6.1, 7.6, 8.6], "RPBE": [0.04, 0.77, 6.6, 8.0, 8.9], "bonds_at_the_saddle": "C–N 2.24 Å", "log10_prefactor": 14.7}, {"step": "Ti(C6H6)* + NH2* → Ti(C6H6)(NH2)*", "rev-vdW-DF2": [-1.41, 0.1, 10.8, 10.9, 11.1], "r²SCAN+rVV10": [-1.43, 0.05, 11.4, 11.4, 11.5], "optB88-vdW": [-1.36, 0.13, 10.4, 10.7, 10.9], "RPBE": [-1.07, 0.31, 8.6, 9.1, 9.5], "bonds_at_the_saddle": "Ti–N 3.37 Å", "log10_prefactor": 11.9}, {"step": "Ti(C6H6)(NH2)* → Ti(NH2)* + C6H6*", "rev-vdW-DF2": [1.73, 1.83, -5.8, -2.3, 0.1], "r²SCAN+rVV10": [1.72, 1.8, -5.5, -2.1, 0.3], "optB88-vdW": [1.59, 1.68, -4.2, -1.0, 1.2], "RPBE": [1.61, 1.77, -5.1, -1.8, 0.6], "bonds_at_the_saddle": "Ti–C 3.14 Å", "log10_prefactor": 13.7}, {"step": "CH3C(CH2)CH3* → CH3C(CH2)CH3(g)", "rev-vdW-DF2": [0.64, 0.64, 10.1, 11.1, 11.8], "r²SCAN+rVV10": [0.79, 0.79, 8.6, 9.9, 10.7], "optB88-vdW": [0.76, 0.76, 8.9, 10.1, 11.0], "RPBE": [-0.29, 0.0, 13.0, 13.1, 13.1], "log10_prefactor": 16.8}, {"step": "Ti(NH2)* → Ti(NH)* + H*", "rev-vdW-DF2": [0.52, 0.82, 5.5, 6.8, 7.7], "r²SCAN+rVV10": [0.59, 0.92, 4.4, 5.9, 6.9], "optB88-vdW": [0.45, 0.86, 5.1, 6.4, 7.4], "RPBE": [0.52, 0.87, 5.0, 6.4, 7.3], "bonds_at_the_saddle": "N–H 1.41 Å", "log10_prefactor": 14.0}, {"step": "Ti(NH)* → TiN* + H*", "rev-vdW-DF2": [0.61, 0.74, 5.1, 6.3, 7.1], "r²SCAN+rVV10": [0.46, 0.75, 5.0, 6.2, 7.1], "optB88-vdW": [0.5, 0.77, 4.9, 6.1, 7.0], "RPBE": [0.54, 0.77, 4.8, 6.0, 6.9], "bonds_at_the_saddle": "N–H 1.45 Å", "log10_prefactor": 12.8}, {"step": "cyclo[CCHCHCHCHCH]* + H* → C6H6*", "rev-vdW-DF2": [-1.14, 0.39, 8.0, 8.8, 9.3], "r²SCAN+rVV10": [-0.93, 0.63, 5.4, 6.7, 7.5], "optB88-vdW": [-1.07, 0.56, 6.2, 7.3, 8.1], "RPBE": [-0.77, 0.53, 6.5, 7.5, 8.3], "bonds_at_the_saddle": "C–H 1.54 Å", "log10_prefactor": 12.2}, {"step": "C6H6* → C6H6(g)", "times": "2", "rev-vdW-DF2": [0.64, 0.64, 9.1, 10.1, 10.8], "r²SCAN+rVV10": [0.78, 0.78, 7.6, 8.9, 9.7], "optB88-vdW": [0.77, 0.77, 7.7, 8.9, 9.8], "RPBE": [-0.36, 0.0, 13.0, 13.1, 13.1], "log10_prefactor": 15.7}, {"step": "TiN* → TiN(s), as at a kink, with no saddle by assumption", "reaction_energy_eV": {"rev-vdW-DF2": -4.02, "r²SCAN+rVV10": -4.18, "optB88-vdW": -3.94, "RPBE": -3.71}}, {"step": "2 H* → H2*", "values": "as above"}, {"step": "H2* → H2(g)", "values": "as above"}]}]}, "competing_reactions": {"fastest_steps_of_each_reactant_and_ligand": {"Ti(C6H6)2*": [{"step": "Ti(C6H6)2* → Ti(C6H6)2(g)", "rev-vdW-DF2": [0.93, 0.93, 7.5, 9.1, 10.2], "r²SCAN+rVV10": [1.15, 1.15, 5.2, 7.2, 8.6], "optB88-vdW": [1.09, 1.09, 5.9, 7.7, 9.0], "RPBE": [-0.44, 0.0, 13.0, 13.1, 13.1], "log10_prefactor": 17.3}, {"step": "Ti(C6H6)2* → Ti(cyclo[CCHCHCHCHCH])(C6H6)* + H*", "values": "as above"}, {"step": "Ti(C6H6)2* → Ti(C6H6)* + C6H6*", "note": "Its top isn't a converged saddle, but is held where a learned potential's was.", "rev-vdW-DF2": [0.2, -7.4, -3.7, -1.1], "r²SCAN+rVV10": [0.23, 1.98, -7.0, -3.3, -0.7], "optB88-vdW": [0.05, 1.89, -6.1, -2.6, -0.1], "RPBE": [0.34, 1.82, -5.3, -2.0, 0.4], "log10_prefactor": 14.1}], "(CH3)3CNH2*": [{"step": "(CH3)3CNH2* → (CH3)3CNH2(g)", "rev-vdW-DF2": [1.07, 1.07, 6.6, 8.4, 9.6], "r²SCAN+rVV10": [1.21, 1.21, 5.1, 7.2, 8.6], "optB88-vdW": [1.19, 1.19, 5.3, 7.3, 8.7], "RPBE": [0.1, 0.1, 13.0, 13.1, 13.1], "log10_prefactor": 17.8}, {"step": "(CH3)3CNH2* → (CH3)3CNH* + H*", "rev-vdW-DF2": [0.73, 1.05, 2.9, 4.6, 5.8], "r²SCAN+rVV10": [0.51, 1.03, 3.1, 4.8, 5.9], "optB88-vdW": [0.6, 1.09, 2.6, 4.3, 5.5], "RPBE": [0.65, 1.14, 2.0, 3.8, 5.1], "bonds_at_the_saddle": "N–H 1.52 Å", "log10_prefactor": 13.9}, {"step": "(CH3)3CNH2* → CH3C(CH2)(CH3)NH2* + H*", "values": "as above"}], "C6H6*": [{"step": "C6H6* → C6H6(g)", "values": "as above"}, {"step": "C6H6* → cyclo[CCHCHCHCHCH]* + H*", "rev-vdW-DF2": [1.14, 1.53, -2.5, 0.1, 1.9], "r²SCAN+rVV10": [0.93, 1.57, -2.9, -0.2, 1.7], "optB88-vdW": [1.07, 1.63, -3.5, -0.8, 1.2], "RPBE": [0.77, 1.31, -0.1, 2.1, 3.6], "bonds_at_the_saddle": "C–H 1.54 Å", "log10_prefactor": 13.6}]}, "the_precursor_alone": {"about": "One dose and purge of the precursor on the clean face at 400 °C, in rev-vdW-DF2's simulation.", "gases_given_off_less_taken_up_per_nm2": {"Ti(C6H6)2(g)": -0.64, "H2(g)": 0.31, "C6H6(g)": 0.04}, "left_on_each_nm2": {"Ti(cyclo[CCHCHCHCHCH])(C6H6)*": 0.62}, "one_of_its_routes": "Ti(C6H6)2(g) → Ti(cyclo[CCHCHCHCHCH])(C6H6)* + 1/2 H2(g)", "steps": [{"step": "Ti(C6H6)2(g) → Ti(C6H6)2*", "values": "as above"}, {"step": "Ti(C6H6)2* → Ti(cyclo[CCHCHCHCHCH])(C6H6)* + H*", "values": "as above"}, {"step": "2 H* → H2*", "times": "1/2", "values": "as above"}, {"step": "H2* → H2(g)", "times": "1/2", "values": "as above"}]}, "by_thermodynamics": {"Ti(C6H6)2": {"reaction": "Ti(C6H6)2(g) → TiC(s) + 8 C(s) + 3 CH4(g)", "electronic energy, and free energy at 200, 300 and 400 °C with each gas at 1 bar, in eV": {"rev-vdW-DF2": [-5.61, -6.75, -6.97, -7.17], "r²SCAN+rVV10": [-5.92, -7.07, -7.28, -7.48], "optB88-vdW": [-5.72, -6.87, -7.08, -7.28], "RPBE": [-4.52, -5.66, -5.88, -6.07]}}, "(CH3)3CNH2": {"reaction": "(CH3)3CNH2(g) → 5/4 C(s) + 1/2 N2(g) + 11/4 CH4(g)", "electronic energy, and free energy at 200, 300 and 400 °C with each gas at 1 bar, in eV": {"rev-vdW-DF2": [-0.53, -2.19, -2.48, -2.77], "r²SCAN+rVV10": [-0.49, -2.15, -2.44, -2.73], "optB88-vdW": [-0.62, -2.29, -2.58, -2.87], "RPBE": [-0.92, -2.58, -2.88, -3.17]}}}, "decomposition_in_the_gas": {"method": "Single points in Gaussian bases in our DFT code, on PBE0-D3(BJ) structures, for the single steps that a search with the learned potential OrbMol-v2 found likeliest. Saddles have transition-state theory's rates, and bonds that break without one a ceiling, from rejoining at every collision. The rates are for 10 Pa of the vapour in 100 Pa of N2, and are forward ones alone, so less is lost where the products rejoin. Surfaces, chains and routes of several steps aren't counted, and can be far faster. Against 5 measured rates of silanes' and aluminium alkyls' eliminations at high pressure, the rates were off by a mean factor of 18.1 in ωB97M-V, 19.8 in PBE0-D3(BJ) and 86.0 in r²SCAN-D4. As free-energy barriers, in ωB97M-V, 8 differences between them of over 0.2 eV (0.68 on average) were 29% off, and 100% had the right sign. So ωB97M-V missed our pass mark (tenfold, with differences under 50% off and 85% right in sign). No transition metal's rate was checked, nor the slowing at low pressure. These rates aren't in the simulation.", "Ti(C6H6)2": {"fastest_at_400_°C": "Ti(C6H6)2 → Ti(C6H6) + C6H6", "doubts": ["Some of these results are doubtful; see the notes after them."], "log10 of a ceiling on the calculated channels' forward rate per second at 200, 300 and 400 °C": {"ωB97M-V": [-10.7, -5.3, -1.5], "PBE0-D3(BJ)": [-13.1, -7.3, -3.2], "r²SCAN-D4": [-14.2, -8.2, -4.0], "ωB97M(2)": [-18.5, -11.7, -7.0], "CCSD(T)": [-18.9, -12.1, -7.3]}, "notes_on_the_results": {"doubts": ["The fastest channel, Ti(C6H6)2 → Ti(C6H6) + C6H6, needs a change of spin, so its real rate may be lower by many powers of ten.", "ωB97M-V's energy of Ti(C6H6)2 → Ti(C6H6) + C6H6 is 75 kJ/mol below CCSD(T)'s 360 (both electronic), so the main value is unsure.", "The energy of Ti(C6H6)2 → Ti(C6H6) + C6H6 by ωB97M(2) lies 39 kJ/mol outside the other functionals' 286 to 318 (all electronic). Either side may be wrong."]}}, "(CH3)3CNH2": {"fastest_at_400_°C": "(CH3)3CNH2 → CH3C(CH3)NH2 + CH3", "log10 of a ceiling on the calculated channels' forward rate per second at 200, 300 and 400 °C": {"ωB97M-V": [-17.9, -11.6, -7.0], "PBE0-D3(BJ)": [-16.1, -9.9, -5.6], "r²SCAN-D4": [-13.8, -7.9, -3.9], "ωB97M(2)": [-18.6, -12.3, -7.6], "CCSD(T)": [-18.3, -11.8, -7.1]}}}}, "simulated_growth": {"about": "Simulated every 25 °C. Growth is the metal's atoms a nm² in the last cycle, and counts from 0.15. It's unlimited, as in chemical vapour deposition, if it's over 30 or if a dose of the precursor by itself still deposits over a quarter as much after 200 to 1,900 s of it, on the shared steps, which lack any traps or routes that this cycle's add. That deposit may then still be changing, by tenfold or more. What one reactant deposits otherwise is named at about that share, and etching is a net loss of the metal. Such rates assume an endless supply of gas. Self-limited growth needn't be saturated, since the cycle may clear the residues that stop a reactant by itself. A window is where growth is self-limited, the metal's share of the deposit is within 9 at.% of the film's, the precursor doesn't go on depositing with its residues, and no foreign solid is named. One is named only if it's favoured at the end of every dose (in unlimited growth, of the precursor's), among the elements and the incomplete set of compounds, nearly all binary, that were calculated. The face also has to hold over one atom a nm² of each of its foreign elements, even if only in whole ligands, so a solid may be favoured within a window too. Of several, the one that gains most for each of its atoms is named, though another may be more stable. Wherever growth passed those tests as self-limited, up to five cycles were also run with the precursor's dose 100 times as long, and likewise with that of any co-reactant with Al or Zn. The precursor's part of a deposit is its metal, and that co-reactant's is all the rest. Unless that part was then under 4.5 atoms a nm², or under 7.5 times the usual growth, whole runs followed with the dose 10 and 100 times as long, and one that swings gives its mean. A rise from one length to the next is steep if each usual dose's length adds over 0.15 atoms a nm², and over a quarter of the usual growth. Growth doesn't count as self-limited where that part passes 45 atoms a nm² (80 for the precursor on a metal, with a co-reactant of Si or B, or with one of Al or Zn where the precursor alone deposits under 0.15) with or after a steep rise, even if it then levels off. Where the hundredfold dose gave under 45, but over 13.5 and over 22.5 times the usual growth, a dose 1,000 times as long was run too, which counts only if its own rise is steep. All those runs start from the clean face, which a longer dose can poison sooner, so a rise can be missed. The amounts are given up to 400 °C, and not for the further runs. All four functionals put every checked deposition from a halide, a carbonyl or RuO4 too far uphill, by about half of its enthalpy's mean size, so a lack of growth, or etching, may be false even where they agree.", "doubt": "On a nitride the model has only some of the states through which a real cycle may run, and the metal has to lose its halogens and organic ligands before it joins the film. That can decide the outcome, so a lack of growth may be false. In rev-vdW-DF2 a deposit of another composition grows at 450 to 650 °C, which doesn't count as the film. At 450 °C the solids gain 0.43 N for each Ti. Any metal from the precursor by itself grows at this compound face's rates, though it would soon cover the face, so such growth may be false. The precursor's carbon has no sink in the model's main runs, so any that stays shuts the face, and limits the growth by assumption. A lack of deposition by the precursor alone, or a window's upper end, is therefore no sign that it's stable. In the other limit, if its carbon can also become graphite with no barrier, which may be too easy, the precursor alone first goes on depositing at 475 °C in rev-vdW-DF2. Only bare C atoms and chains become graphite, so any other fragments can jam the face, and delay that by over 100 K. ", "rev-vdW-DF2": {"°C": [100, 150, 200, 250, 400], "Ti in a cycle": [0, 0, 0, 0, 0.043, 0.27, 0.26], "N in a cycle": [0, 0, 0, 0, 0.043, 0.25, 0.23], "Ti from the precursor alone, with no sink for its carbon": [0, 0, 0, 0, 0, 0, 0.025], "Ti from the precursor alone, if its residues can form solids, and its carbon graphite, with no barrier": [0, 0, 0, 0, 0, 0, 0.025], "C left in broken ligands by its first dose": [3.9, 4.5, 4.6, 4.7, 4.6, 4.3, 3.8], "at_325_°C_where_the_cycles_give_no_growth": {"left_on_each_nm2": {"Ti(cyclo[CCHCHCHCHCH])(C6H6)*": 0.26, "Ti(C6H6)(NH2)*": 0.24}, "most_limiting_step": "(CH3)3CNH2* → CH3C(CH2)(CH3)NH2* + H*, in the dose and purge of (CH3)3CNH2. Its barrier on the bare face is 1.36 eV. Made ten times faster both ways, it raises the growth a few cycles later from 0.12 to 0.29, the most of 24 tried that pile up no residue. Over the last 20 of 200 more cycles the mean growth is 0.29 with that haste, and 0.12 without."}}, "r²SCAN+rVV10": {"outcomes": {"50 to 150 °C": "no growth of TiN", "175 to 275 °C": "no growth of TiN, with solid C favoured", "300 to 425 °C": "self-limited growth, with solid C favoured", "450 °C": "self-limited growth", "475 °C": "self-limited growth, off the film's composition", "500 to 600 °C": "unlimited growth, off the film's composition, with solid TiC favoured", "625 to 650 °C": "unlimited growth, off the film's composition, with solid TiC favoured; the precursor by itself deposits more if its residues can form TiC"}, "°C": [100, 150, 200, 250, 400], "Ti in a cycle": [0, 0, 0, 0, 0.16, 0.5], "N in a cycle": [0, 0, 0, 0, 0.16, 0.5, 0.47], "Ti from the precursor alone, with no sink for its carbon": [0, 0, 0, 0, 0, 0, 0], "Ti from the precursor alone, if its residues can form solids, and its carbon graphite, with no barrier": [0, 0, 0, 0, 0, 0, 0], "C left in broken ligands by its first dose": [9.6, 9.6, 9.6, 9.6, 9.6, 9.6, 8.4], "at_275_°C_where_the_cycles_give_no_growth": {"left_on_each_nm2": {"(CH3)3CNH*": 1.6, "Ti(C6H6)(NH2)*": 1.1}, "most_limiting_step": "Ti(C6H6)(NH2)* → Ti(NH2)* + C6H6*, in the dose and purge of (CH3)3CNH2. Its barrier on the bare face is 1.80 eV. Made ten times faster both ways, it raises the growth a few cycles later from 0.04 to 0.2, the most of 29 tried that pile up no residue. Over the last 20 of 200 more cycles the mean growth is 0.2 with that haste, and 0.04 without."}}, "optB88-vdW": {"outcomes": {"50 to 150 °C": "no growth of TiN", "175 to 275 °C": "no growth of TiN, with solid C favoured", "300 to 350 °C": "self-limited growth", "375 to 400 °C": "self-limited growth, with solid C favoured", "425 °C": "self-limited growth", "450 to 475 °C": "self-limited growth, off the film's composition", "500 to 525 °C": "growth, off the film's composition; the deposit rises steeply with a longer dose of Ti(C6H6)2, to several layers", "550 to 600 °C": "unlimited growth, off the film's composition, with solid TiC favoured", "625 to 650 °C": "unlimited growth, off the film's composition, with solid TiC favoured; the precursor by itself deposits more if its residues can form TiC"}, "°C": [100, 150, 200, 250, 400], "Ti in a cycle": [0, 0, 0, 0.034, 0.23], "N in a cycle": [0, 0, 0, 0.034, 0.23, 0.74, 0.61], "Ti from the precursor alone, with no sink for its carbon": [0, 0, 0, 0, 0, 0, 0], "Ti from the precursor alone, if its residues can form solids, and its carbon graphite, with no barrier": [0, 0, 0, 0, 0, 0, 0], "C left in broken ligands by its first dose": [9.6, 9.6, 9.6, 9.6, 9.6, 9.1, 8.0], "at_275_°C_where_the_cycles_give_no_growth": {"left_on_each_nm2": {"Ti(cyclo[CCHCHCHCHCH])(C6H6)*": 1.0, "(CH3)3CNH*": 0.26, "Ti(C6H6)(NH2)*": 0.19, "CH3*": 0.07}, "most_limiting_step": "(CH3)3CNH2* → CH3C(CH3)CH3* + NH2*, in the dose and purge of (CH3)3CNH2. Its barrier on the bare face is 1.68 eV. Made ten times faster both ways, it raises the growth a few cycles later from 0.078 to 0.33, the most of 27 tried that pile up no residue. Over the last 20 of 200 more cycles the mean growth is 0.34 with that haste, and 0.078 without."}}, "RPBE": {"outcomes": {"50 to 650 °C": "no growth of TiN"}, "°C": [100, 150, 200, 250, 400], "Ti in a cycle": [0, 0, 0, 0, 0, 0, 0], "N in a cycle": [0, 0, 0, 0, 0, 0, 0], "Ti from the precursor alone, with no sink for its carbon": [0, 0, 0, 0, 0, 0, 0], "Ti from the precursor alone, if its residues can form solids, and its carbon graphite, with no barrier": [0, 0, 0, 0, 0, 0, 0], "C left in broken ligands by its first dose": [0, 0, 0, 0, 0, 0, 0], "at_400_°C_where_the_cycles_give_no_growth": {"left_on_each_nm2": {}}}, "rev-vdW-DF2, if every adsorbate crowds every other": {"50 to 175 °C": "no growth of TiN", "200 to 250 °C": "no growth of TiN, with solid C favoured", "275 to 325 °C": "no growth of TiN", "350 to 425 °C": "self-limited growth", "450 to 575 °C": "unlimited growth, off the film's composition, with solid TiC favoured", "600 to 650 °C": "unlimited growth, off the film's composition"}}, "one_simulated_cycle": {"about": "Cycle 100 of rev-vdW-DF2's simulation at 400 °C, on each nm². Only the largest amounts are given.", "doses": [{"dose": "Ti(C6H6)2", "gases_given_off_less_taken_up": {"Ti(C6H6)2(g)": -0.64, "H2(g)": 0.31, "C6H6(g)": 0.04}, "left_after_its_purge": {"Ti(cyclo[CCHCHCHCHCH])(C6H6)*": 0.62, "Ti*": 0.15}, "change_in_solids": {}}, {"dose": "(CH3)3CNH2", "gases_given_off_less_taken_up": {"(CH3)3CNH2(g)": -36, "CH3C(CH3)NH(g)": 34, "CH4(g)": 26, "CH3(g)": 7.6, "H2(g)": 3.8, "CH3C(CH2)CH3(g)": 1.6, "NH3(g)": 1.4}, "left_after_its_purge": {"Ti*": 0.13}, "change_in_solids": {"TiN(s)": 0.21, "Ti2N(s)": 0.025}}]}, "simulated_window_up_to_400_°C": {"rev-vdW-DF2": "375 to 400 °C", "r²SCAN+rVV10": "none", "RPBE": "none", "rev-vdW-DF2, if every adsorbate crowds every other": "350 to 400 °C", "what the precursor's own deposition leaves of each window if its carbon can also become graphite with no barrier": {"rev-vdW-DF2": "375 to 400 °C"}, "caveat": "Within rev-vdW-DF2's window, a long dose of the precursor by itself favours solid TiC. It might go on decomposing on that solid, which the model can't show, so a real window may end far lower.", "solids_within_a_cycle": "At 400 °C rev-vdW-DF2 favours solid TiC after Ti(C6H6)2, by 0.64 eV an atom. The model keeps such atoms on top, for another dose to remove, so a real film may be less pure, or that solid.", "self-limited growth, without the window's other conditions": {"rev-vdW-DF2": "350 to 400 °C", "r²SCAN+rVV10": "300 to 400 °C", "RPBE": "none"}}}